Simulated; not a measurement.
{"formula": "BaScAs", "space_group": "P4/nmm", "property": "optical response and colour of a metal", "method": {"name": "r²SCAN+rVV10", "program": "dft", "known_error": "In our tests on 21 metals, its reflectance near 633 nm missed the measured one by 4 percentage points in the median, but by 19 to 28 in copper, TiN and AuAl₂, and in an earlier test by 38 in VN."}, "notes": ["The spectrum is that of independent particles, without local fields or spin–orbit coupling. The free electrons' damping isn't calculated, but taken as 0.1 eV. The transitions between bands are smeared by 0.1 eV, and their lifetimes, which would smooth peaks and dips, are left out.", "A reflectance is a flat surface's at normal incidence, and the colour is that of its mirror reflection in daylight. They and ε are means over polarisations. The film is free-standing and has that mean ε, and the sunlight is AM1.5G. The sphere is far smaller than the wavelength, and a value for a range is a mean over photon energy. The dip is the lowest clear local minimum from 390 to 750 nm, and its place is only rough.", "These are the figures of the magnetic order that is given, and can change much with that order. The plasma energy and colour can be far off if the moments are false. Local fields would change ε most for light polarised perpendicular to its layers.", "The lowest plasmon is taken as the first energy at which ε₁ rises through zero with an ε₂ under 2, or under 5 if that zero is sharp. The strongest peak of energy loss can lie far higher. Over 8 eV ε₁ often grazes zero, so the plasmon can be many eV wide, and another zero could have counted. Its energy hasn't been tested against measurement.", "The remaining notes are on the crystal's structure and ground state.", "r²SCAN+rVV10 can give a metal moments that are too large, or that the real one lacks, and can choose the wrong order."], "values": {"unscreened_plasma_energy_of_free_electrons_eV": 2.17, "least_unscreened_plasma_energy_over_polarisations_eV": 1.86, "polarisation_of_plasmon_and_onset": "across c", "lowest_plasmon_eV": 8.57, "interband_onset_eV": null, "reflectance_percent": {"450 nm": 25, "550 nm": 27, "633 nm": 25, "650 nm": 24}, "permittivity_at_633_nm": {"ε1": 5.3, "ε2": 4.5}, "dip_in_reflectance": {"wavelength_nm": 670, "reflectance_percent": 23}, "interband_ε2": {"0.5 eV": 11, "0.75 eV": 14, "1 eV": 12, "1.25 eV": 6.1, "1.5 eV": 5.7, "2 eV": 4.7, "3 eV": 5.7, "5 eV": 7.4}, "colour_CIELAB": {"L*": 58, "a*": -1, "b*": 2, "C*": 2}, "sunlight_absorbed_by_an_opaque_piece_percent": 69, "daylight_through_a_10_nm_film_percent": 56, "width_of_hyperbolic_range_eV": 0.0, "absorption_of_a_small_sphere_in_water_um2_per_um3": {"400 to 700 nm": 14, "700 to 1350 nm": 11}, "mean_interband_ε2_from_800_to_2500_nm": 10}, "structure": {"origin_choice": 2, "cell": {"a": 4.342, "c": 10.506}, "sites": [["Ba", "2c", 0.25, 0.25, 0.3081], ["Sc", "2a", 0.75, 0.25, 0], ["As", "2c", 0.25, 0.25, 0.8338]], "relaxed_in": "r²SCAN+rVV10", "starting_structure": "a calculated one from the Alexandria database"}, "ground_state": {"method": "r²SCAN+rVV10", "program": "dft", "energy_above_hull_meV_per_atom": 27, "magnetic_order": "ferromagnetic"}, "notes_on_the_results": {"notes": ["The DFT code found the electrons' ground state again for the spectrum, with its own PAW datasets, at the structure that an earlier build had relaxed. The spectrum's ε₁ includes, at each photon energy, the part from the empty bands above those that are summed, and from the atoms' cores where their datasets allow that.", "The free electrons' plasma energy is 2.17 eV (2.3 across c and 1.9 along c). The plasmon is given for light polarised across c, where the crystal conducts best. That polarisation's ε₁ first rises through zero at 0.62 eV, but with an ε₂ of 14 that is too damped to count as a plasmon. The lowest zero that is sharp, or has little loss, is the plasmon at 8.57 eV.", "Up to 8 eV, the mean ε₂ of the transitions between bands has local peaks of 14 at 0.8 eV and 7.8 at 5.4 eV. For light polarised across c, the ε₂ of the transitions between bands is already over 1 at 0.3 eV, the lowest energy that is looked at, so no onset is given. A clear window, in which it stays under 1 just above the plasmon, is looked for only where the plasmon lies under 5 eV.", "Between 0.5 and 5 eV, a small sphere of it in water absorbs with its most prominent peak at 1.20 eV, where its cross-section for each volume is 14 μm² per μm³ and ε is 0.41 + 5.3i for the polarisation that absorbs most. By 5 eV that cross-section has risen further, to 44. The sphere's plasmon needs ε₁ near −3.5 and a small ε₂.", "From 0.41 eV to 0.61 eV, ε₁ is negative for one polarisation and positive for another, and that is the widest of several such stretches. But to count as hyperbolic it has to be larger in size than ε₂ in both, and no such range is 0.05 eV wide. Within that stretch it comes nearest at 0.50 eV, where ε is −5.6 + 15i across c and 5.8 + 16i along c.", "ε₁ only grazes zero at the plasmon of 8.57 eV, so a small change in ε₁ would remove that crossing. At energies just above the plasmon it stays under 0.01, and it turns negative again at 8.63 eV. Its widest positive stretch after that is from 10.61 eV to the spectrum's end, at 19.29 eV."]}, "run_times": {"this_property": ["r²SCAN+rVV10 single point with independent-particle optics (6 atoms, 512 k-points, 76 empty bands, k·p interpolation between the k-points, spin-polarised): 1.7 min on 16 vCPUs (Intel Xeon)."]}}